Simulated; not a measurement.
{"formula": "SmPdAs", "space_group": "P6_3mc", "property": "Seebeck coefficient against doping and temperature", "of": {"carriers": "holes"}, "method": {"name": "Boltzmann equation at a constant relaxation time, on HSE06's bands without spin–orbit coupling, as our own script fitted them to its levels and r²SCAN's", "program": "Our DFT code and BoltzTraP2 26.3.1", "known_error": "In our tests on five undoped semimetals at 300 K, it had the wrong sign in two, and missed the measured coefficients by 8 to 79 μV/K, while it gave another, Fe₂VAl, a false gap of about 1 eV. In later tests with our DFT code on ScAs and WSi₂, whose bands overlap by over 1 eV, it had the right signs, and missed their small coefficients by up to 7 μV/K. Our only test on a doped crystal whose bands overlap by over 0.1 eV in r²SCAN was Cu₃SbSe₄, which is really a semiconductor, and there it missed measured coefficients by up to 370 μV/K. Those tests were with spin–orbit coupling."}, "notes": ["Each mass is that of one parabolic band with as many holes and the same conductivity or Seebeck coefficient. Those are of the holes alone, and count the undoped crystal's own among them.", "The values without an axis are for grains of all orientations side by side.", "While one sign of carrier conducts, the coefficient depends on how the relaxation time changes with energy, and not on its length. The second set of values has scattering in proportion to the density of states, which in doped crystals missed measurements by more, nearly always falling short, and sometimes had the wrong sign. Among undoped semimetals it had the measured sign in CoSi, NbP, NbAs, TaAs and ScAs, but on r²SCAN's bands not in Fe₂VAl.", "Doping only moves the Fermi level in the static crystal's bands, which is crude at 10²¹ per cm³. Phonon drag and polarons are left out, and whether the crystal can be so doped or so heated isn't calculated.", "The remaining notes are on the crystal's structure and ground state.", "Sm is calculated as trivalent, with its 4f electrons held in the core, so their moment and levels are left out. Its PAW file is pslibrary's, regenerated with an added f projector that was set by agreement with VASP."], "caution": "Some of these results are doubtful; see the notes after them.", "structure": {"cell": {"a": 4.331, "c": 7.679}, "sites": [["Sm", "2a", 0, 0, 0], ["Pd", "2b", "1/3", "2/3", 0.2371], ["As", "2b", "1/3", "2/3", 0.7628]], "relaxed_in": "r²SCAN", "starting_structure": "a calculated one from the Materials Project"}, "values": {"net_doping_per_cm3": [1e+18, 1e+19, 1e+20, 1e+21], "seebeck_coefficient_microvolt_per_K": {"300 K": [-15, -14, -6, 11], "600 K": [-11, -10, -1, 22], "900 K": [-5, -5, 3, 33]}, "seebeck_coefficient_with_scattering_by_density_of_states_microvolt_per_K": {"300 K": [117, 116, 103, 1], "600 K": [97, 96, 87, 3], "900 K": [82, 81, 75, 6]}, "seebeck_coefficient_by_axis_microvolt_per_K": {"a": {"300 K": [-4, -4, 3, 11], "600 K": [8, 8, 15, 23], "900 K": [17, 18, 23, 34]}, "c": {"300 K": [-62, -61, -49, 13], "600 K": [-94, -92, -77, 21], "900 K": [-104, -103, -90, 24]}}, "conductivity_over_relaxation_time_1e18_per_ohm_m_s": {"300 K": [40, 40, 39, 97], "600 K": [48, 48, 48, 96], "900 K": [58, 58, 59, 95]}, "conductivity_over_relaxation_time_by_axis_1e18_per_ohm_m_s": {"a": {"300 K": [49, 49, 49, 130], "600 K": [59, 59, 60, 130], "900 K": [71, 72, 73, 130]}, "c": {"300 K": [22, 22, 20, 36], "600 K": [27, 27, 25, 35], "900 K": [32, 32, 31, 35]}}, "undoped_seebeck_coefficient_microvolt_per_K": {"300 K": -15, "600 K": -11, "900 K": -5}, "undoped_seebeck_coefficient_with_scattering_by_density_of_states_microvolt_per_K": {"300 K": 117, "600 K": 97, "900 K": 82}, "undoped_seebeck_coefficient_by_axis_microvolt_per_K": {"a": {"300 K": -4, "600 K": 8, "900 K": 17}, "c": {"300 K": -62, "600 K": -94, "900 K": -105}}, "undoped_conductivity_over_relaxation_time_1e18_per_ohm_m_s": {"300 K": 40, "600 K": 48, "900 K": 58}, "undoped_conductivity_over_relaxation_time_by_axis_1e18_per_ohm_m_s": {"a": {"300 K": 49, "600 K": 59, "900 K": 71}, "c": {"300 K": 22, "600 K": 27, "900 K": 32}}, "undoped_carriers_of_each_sign_per_cm3": {"300 K": 2.7e+20, "600 K": 3.4e+20, "900 K": 4.3e+20}, "fermi_level_below_the_valence_band_top_eV": {"300 K": [0.76, 0.76, 0.77, 1.17], "600 K": [0.8, 0.8, 0.81, 1.17], "900 K": [0.85, 0.85, 0.87, 1.16]}, "conductivity_mass_in_electron_masses": {"300 K": [0.23, 0.23, 0.24, 0.29], "600 K": [0.24, 0.24, 0.25, 0.29], "900 K": [0.25, 0.25, 0.26, 0.3]}, "seebeck_mass_in_electron_masses": {"300 K": [0.39, 0.39, 0.4, 0.38], "600 K": [0.42, 0.42, 0.42, 0.38], "900 K": [0.42, 0.42, 0.42, 0.38]}, "highest_power_factor_over_relaxation_time_1e10_W_per_m_K2_s": {"300 K": 2.7, "600 K": 6.7, "900 K": 11}, "doping_at_that_power_factor_per_cm3": {"300 K": 5e+20, "600 K": 6e+20, "900 K": 8e+20}, "seebeck_coefficient_at_that_power_factor_microvolt_per_K": {"300 K": 22, "600 K": 31, "900 K": 35}, "overlap_of_these_bands_eV": 0.77}, "ground_state": {"method": "r²SCAN", "program": "our DFT code", "energy_above_hull_meV_per_atom": 0, "magnetic_order_without_4f_moments": "none"}, "notes_on_the_results": {"notes": ["The bands are r²SCAN's, corrected by a fit to HSE06's own levels at 78 k-points. Near the edges the fit misses a point that is left out of it by about 7 meV, on average.", "The bands have an overlap of 0.77 eV, against an overlap of 0.88 eV in r²SCAN. A narrow gap or an overlap can change much with the method, and these results with it. The 4f electrons of Sm are held in the core. That leaves out their moments, which would scatter the carriers, and their levels, which may lie in the gap and trap them.", "Within 0.3 eV of their top, the valence bands have maxima at Γ (one valley). Near the conduction band's bottom the fit misses one of HSE06's own levels by 29 meV.", "These bands leave out spin–orbit coupling, which our DFT code can't give with the PAW files that we made to hold 4f in the core. It would change the coefficient wherever it splits or moves a band's edge. In VASP's r²SCAN, the bands have an overlap of 0.86 eV with it, and an overlap of 0.88 eV without.", "BoltzTraP2 interpolated the bands from 717 k-points that symmetry leaves distinct, and misses further points in and around the overlap by about 3 meV.", "If the real crystal has a gap, even HSE06 may leave it too narrow or closed, since the structure was relaxed without one, which can move the bonds that set it.", "The undoped crystal's own electrons and holes change the coefficient by 10 μV/K or more up to 10²⁰ per cm³ at 300 K, up to 10²⁰ at 600 K and up to 10²⁰ at 900 K, and the second set's often at heavier doping and lower temperature too. Those values, of which some even have their sign reversed, hang on the overlap, and on giving electrons and holes the same relaxation time.", "The undoped values hang on the overlap, and the coefficient above all on the assumption that electrons and holes have the same relaxation time. At 300, 600 and 900 K the two sets disagree even in its sign, so the bands alone don't settle it.", "The highest power factor is sought among the dopings of 10¹⁷ to 10²¹ per cm³ that give the coefficient the carriers' own sign, and leave the Fermi level within 0.5 eV of the overlap. At 300, 600 and 900 K its coefficient is under 100 μV/K in size, so the carriers' own conduction of heat would leave a poor thermoelectric."]}, "run_times": {"this_property": ["Our DFT code, r²SCAN single point with band energies, 8 runs (6 atoms, 600 k-points): from 14 s (bands at 4 k-points) to 30 s (bands at 249 k-points) on 4 vCPUs (Intel Xeon), summing to 2.7 min.", "Gaussian-process model of a hybrid's correction to the bands, 4 runs: 2 s each on 4 vCPUs, summing to 8 s.", "Our DFT code, HSE06 single point with band energies, 3 runs (6 atoms, 75 k-points, light settings): from 2.2 min (bands at 20 k-points) to 3.0 min (bands at 28 k-points) on 16 vCPUs (AMD EPYC), summing to 7.8 min.", "BoltzTraP2, band interpolation and Boltzmann transport (6 atoms, 11 bands, 717 irreducible k-points): 36 s on 4 vCPUs (Intel Xeon).", "BoltzTraP2, band interpolation and search for valleys (6 atoms, 11 bands, 717 irreducible k-points): 30 s on 4 vCPUs (Intel Xeon).", "Together these used 2.3 vCPU-hours."]}}